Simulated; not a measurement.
{"formula": "RbMnIO6", "space_group": "P312", "property": "refractive index and optical absorption", "method": {"name": "r²SCAN by independent particles, moved to HSE06's gap, without excitons, local fields, phonons or spin–orbit coupling", "program": "dft", "known_error": "We have no test on magnets, and in our tests on 54 other crystals with direct gaps over 1.2 eV, it missed the refractive index measured below the gap by 3% on average."}, "notes": ["In a magnet one shift for all transitions is crude, and those within an ion's own shell, which colour many such crystals, are missing. If p, d or f levels of I form a band edge, spin–orbit coupling mixes them, which can brighten a weak or forbidden transition, though not one that parity forbids, and can shrink the spread between polarisations.", "The onsets share the error of HSE06's gap. In our tests on 44 magnetic insulators of 3d metals, HSE06 missed the measured gap, mostly an edge of absorption, by 0.7 eV on average, and was usually too wide.", "The remaining notes are on the crystal's structure and ground state.", "r²SCAN can choose the wrong magnetic order, or give one to a crystal that really has none."], "caution": "Some of these results are doubtful; see the notes after them.", "structure": {"cell": {"a": 5.033, "c": 6.413}, "sites": [["Rb", "1a", 0, 0, 0], ["Mn", "1d", "1/3", "2/3", 0.5], ["I", "1f", "2/3", "1/3", 0.5], ["O", "6l", 0.3813, 0.0019, 0.6654]], "relaxed_in": "r²SCAN", "starting_structure": "a calculated one, made by putting other elements into a structure from the Materials Project or the Crystallography Open Database and relaxing it with the learned potential PET-OMat"}, "values": {"refractive_index_at_long_wavelengths": 1.88, "electronic_permittivity": 3.52, "refractive_index_at_589_nm": 1.93, "refractive_index_at_589_nm_by_polarisation": {"across c": 1.99, "along c": 1.8}, "birefringence_at_long_wavelengths": 0.158, "birefringence_at_589_nm": 0.183, "abbe_number": 24, "onset_of_direct_absorption_at_1_per_μm_eV": 4.21, "onset_above_band_gap_eV": 0.1, "onset_of_direct_absorption_at_10_per_μm_eV": 4.7, "direct_absorption_at_589_nm_per_μm": 0, "efficiency_of_an_ideal_solar_cell_0.5_μm_thick_by_direct_absorption_percent": 0.0}, "ground_state": {"method": "r²SCAN", "program": "dft", "energy_above_hull_meV_per_atom": 0, "magnetic_order": "antiferromagnetic"}, "notes_on_the_results": {"notes": ["Every transition is moved up by 1.62 eV, which makes the least direct gap 4.15 eV, as in HSE06. The band gap in HSE06 is 4.11 eV, and without phonons nothing is absorbed between the two.", "The transition across r²SCAN's least direct gap is weak: its Kane energy 2|p|²/m is 0.02 eV, as a mean over polarisations (0.03 across c and 0.00 along c). The first transition at that point whose mean Kane energy is 1 eV or more lies 2.88 eV higher.", "Some polarisation reaches 1 per μm at 4.17 eV, and at 4.46 eV all of them do, a spread of 0.29 eV. By axis, it is first reached at 4.19 eV across c and 4.43 eV along c. In between, the strongest absorption falls back to 0.46 per μm, at 4.38 eV.", "Up to 11 eV, the mean ε₂, smoothed by 0.1 eV, has peaks of 4.0 at 5.6 eV, 3.4 at 7.1 eV and 2.5 at 10.5 eV.", "The order of its spins splits polarisations that the given structure makes alike, so the spread of the onsets is unsure, and the birefringence may owe something to that order.", "The remaining notes are on the crystal's structure and ground state.", "Without a U, the gap in r²SCAN of a compound with moments on an open d shell can be several times too narrow."]}, "run_times": {"this_property": ["HSE06 single point with band energies (18 atoms, 24 k-points, bands at 5 k-points, spin-polarised): 2.2 min on 16 vCPUs (Intel Xeon).", "r²SCAN single point with independent-particle optics (18 atoms, 192 k-points, 146 bands, k·p interpolation between the k-points, spin-polarised): 2.5 min on 16 vCPUs (Intel Xeon).", "r²SCAN single point with independent-particle optics (18 atoms, 192 k-points, 1 k-point for the optics, 40 empty bands, spin-polarised): 64 s on 16 vCPUs (Intel Xeon).", "Together these used 92 vCPU-minutes."]}}